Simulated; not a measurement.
{"formula": "CeCo2GeN", "space_group": "Cmcm", "property": "orbital make-up of the electronic states", "method": {"name": "r²SCAN, with Löwdin's projections of the states", "program": "our DFT code", "known_error": "In our tests on 61 crystals, our DFT code and VASP agreed within 0.05 eV on a centre and 1 point on a share nine times in ten, but another choice of orbitals often changes a share by 10 to 60% of itself, and typically moves a centre by 0.1 eV, or by 0.3 for an early metal's d and 0.7 for a metal's p."}, "notes": ["Our DFT code projects the states on free atoms' orbitals, made orthogonal by Löwdin's method, and our own script averages over energy, so counts and shares are approximate.", "A shell's centre is the mean energy of the middle 80% of its filled states, over all its element's atoms, and its marks are the means around their 10% and 90% points. Its count includes its share of the bonds, so a formally empty shell has one too.", "What a shell has below the lowest energy that is counted, as in the 2s bands of N, O and F, is left out, so its count can be short.", "Energies are from the Fermi level, and states are counted down to −12 eV, or −17 for Ge 4s. A shell may have gaps between its marks, so its centre is a mean and needn't be a level. Weight in a distant band can pull a mark far out, and the centre too.", "Densities of states are of both spins, and are converged to about 5%, except beside narrow peaks and in dips. Those at the Fermi level are averaged over about 0.1 eV, so beside a steep edge they take in its tail.", "The rest of the states lies in shells that aren't named, such as most elements' outer s, or in no orbital, as between the atoms. Most metals' empty p shells aren't projected on, so their neighbours' counts and shares take in part of that weight.", "The d shell of Ce is wide enough to take in part of the neighbours' states, so its weight in the filled states and at the Fermi level can be too high.", "These states are calculated without spin–orbit coupling, which would split Ce 4f.", "The remaining notes are on the crystal's structure and ground state.", "r²SCAN leaves the 4f electron of trivalent Ce at the Fermi level, which can make an insulator a metal. A partly filled 4f shell has several states in r²SCAN, and a calculation can end in one that is up to 0.1 eV per atom above the lowest.", "A non-collinear magnetic order, of which none was calculated, may be lower.", "r²SCAN can give a metal moments that are too large, or that the real one lacks, and can choose the wrong order.", "r²SCAN puts the magnetic metals Cr, Fe and Co too low in energy beside many of their compounds, so this crystal's energy above the hull may be too high."], "values": {"filled_shells": {"Ce 5d": {"electrons_per_atom": 2.1, "centre_eV": -3.23, "lower_mark_eV": -7.3, "upper_mark_eV": -0.8}, "Ce 4f": {"electrons_per_atom": 1.1, "centre_eV": -0.88, "lower_mark_eV": -3.6, "upper_mark_eV": -0.1}, "Co 3d": {"electrons_per_atom": 7.7, "centre_eV": -2.12, "lower_mark_eV": -4.5, "upper_mark_eV": -0.6}, "Ge 4s": {"electrons_per_atom": 1.4, "centre_eV": -9.42, "lower_mark_eV": -10.4, "upper_mark_eV": -5.8}, "Ge 4p": {"electrons_per_atom": 3.0, "centre_eV": -3.54, "lower_mark_eV": -5.5, "upper_mark_eV": -1.2}, "N 2p": {"electrons_per_atom": 4.0, "centre_eV": -4.56, "lower_mark_eV": -6.1, "upper_mark_eV": -1.8}}, "states_at_the_fermi_level_per_eV_per_atom": 0.62, "mean_states_per_eV_per_atom_in_ranges_from_the_fermi_level": {"−1.5 to 0 eV": 1.11, "−0.3 to 0 eV": 0.82, "0 to 0.3 eV": 0.84, "0 to 1.5 eV": 2.08}, "shares_at_the_fermi_level_percent": {"Co 3d": 46, "Ce 4f": 34, "Ce 5d": 7, "Ge 4p": 7, "N 2p": 3, "Ge 4s": 1, "the rest": 3}, "states_at_the_fermi_level_per_eV_per_atom_of_its_element": {"Ce 5d": 0.22, "Ce 4f": 1.06, "Co 3d": 0.72, "Ge 4s": 0.017, "Ge 4p": 0.2, "N 2p": 0.096}}, "structure": {"cell": {"a": 3.641, "b": 11.027, "c": 6.881}, "sites": [["Ce", "4c", 0, 0.454, 0.25], ["Co", "8f", 0, 0.1631, 0.0525], ["Ge", "4c", 0, 0.7301, 0.25], ["N", "4a", 0, 0, 0]], "relaxed_in": "r²SCAN", "starting_structure": "a calculated one from the Alexandria database"}, "ground_state": {"method": "r²SCAN", "program": "our DFT code", "energy_above_hull_meV_per_atom": 29, "magnetic_order": "antiferromagnetic"}, "notes_on_the_results": {"notes": ["Within 1.5 eV of the Fermi level the density of states, per eV and atom and averaged over about 0.1 eV, is highest (4.07) at +0.65 eV. It stays above half of that from +0.38 to +1.03 eV. Within 1.5 eV of the Fermi level it is lowest (0.61) at +0.05 eV."]}, "run_times": {"this_property": ["Our DFT code, r²SCAN single point with density of states (10 atoms, 500 k-points, 3,610-point k-mesh for the density of states, spin-polarised): 75 s on 16 vCPUs (AMD EPYC)."]}}